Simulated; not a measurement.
{"formula": "C14H9BrN4O", "space_group": "C2/m", "property": "effective masses", "method": {"name": "r²SCAN+rVV10 without spin–orbit coupling or phonons, as the bare bands' conductivity masses, averaged over each edge's carriers at 300 K", "program": "The DFT code and BoltzTraP2 26.3.1"}, "notes": ["A carrier's mass is the harmonic mean over directions.", "The distance to the next band is the least at one k-point, among the states within 0.1 eV of the edge.", "Values are capped at 50 mₑ. A heavier mass is only rough, and the interpolation's noise can make it far too light.", "The remaining notes are on the crystal's structure and ground state.", "In a crystal of molecules, the gap in r²SCAN+rVV10 was typically 35 to 45% narrower than by G₀W₀ in our tests."], "caution": "Some of these results are doubtful; see the notes after them.", "structure": {"cell": {"a": 15.066, "b": 6.282, "c": 13.146, "beta": 89.42}, "sites": [["C", "4i", 0.0006, 0, 0.1763], ["C", "4i", 0.0123, 0, 0.7184], ["C", "4i", 0.0722, 0, 0.8872], ["C", "4i", 0.0979, 0, 0.6781], ["C", "4i", 0.1591, 0, 0.8473], ["C", "4i", 0.1711, 0, 0.7418], ["C", "4i", 0.2338, 0, 0.9176], ["C", "4i", 0.2415, 0, 0.3259], ["C", "4i", 0.3037, 0, 0.1703], ["C", "4i", 0.3253, 0, 0.3681], ["C", "4i", 0.3287, 0, 0.9002], ["C", "4i", 0.364, 0, 0.9968], ["C", "4i", 0.3897, 0, 0.8142], ["C", "4i", 0.3982, 0, 0.3021], ["H", "4i", 0.0443, 0, 0.3316], ["H", "4i", 0.0677, 0, 0.1453], ["H", "4i", 0.0637, 0, 0.9691], ["H", "4i", 0.1084, 0, 0.5963], ["H", "4i", 0.1825, 0, 0.3739], ["H", "4i", 0.2377, 0, 0.7103], ["H", "4i", 0.4315, 0, 0.0227], ["H", "4i", 0.4599, 0, 0.8381], ["H", "4i", 0.4659, 0, 0.3297], ["O", "4i", 0.3727, 0, 0.7236], ["N", "4i", 0.2161, 0, 0.0169], ["N", "4i", 0.2297, 0, 0.2253], ["N", "4i", 0.2958, 0, 0.0635], ["N", "4i", 0.3871, 0, 0.2023], ["Br", "4i", 0.3418, 0, 0.5096]], "relaxed_in": "r²SCAN+rVV10", "starting_structure": "a measured one from the Crystallography Open Database"}, "values": {"electron_mass_mₑ": 2.1, "electron_masses_by_direction_mₑ": {"along c": 0.88, "along b": 3.8, "along a": "over 50"}, "electron_density_of_states_mass_mₑ": 4.4, "effective_density_of_conduction_states_at_300_K_per_cm3": 2.3e+20, "conduction_bottom_at": "Γ", "distance_to_the_next_conduction_band_eV": 0.14, "hole_mass_mₑ": 4.0, "hole_masses_by_direction_mₑ": {"along c": 1.5, "along b": 15, "normal to the bc plane": "over 50"}, "hole_density_of_states_mass_mₑ": 6.8, "effective_density_of_valence_states_at_300_K_per_cm3": 4.5e+20, "valence_top_at": "Γ", "distance_to_the_next_valence_band_eV": 0.0}, "ground_state": {"method": "r²SCAN+rVV10", "program": "dft", "energy_above_hull_meV_per_atom": 325, "magnetic_order": "none"}, "notes_on_the_results": {"notes": ["Electrons, whose edge lies at Γ: 0.88 mₑ along c, 3.82 along b and 260 along a, with a harmonic mean of 2.14. Their density-of-states mass, with all bands and valleys, is 4.44 mₑ. At the edge's own wavevector, the next band lies 0.19 eV higher. Among the states within 0.1 eV of the edge, that vertical distance falls to about 0.14 eV.", "Holes, whose edge lies at Γ: 1.51 mₑ along c, 14.6 along b and 100 normal to the bc plane, with a harmonic mean of 4.05. Their density-of-states mass, with all bands and valleys, is 6.81 mₑ. At the edge's own wavevector, the next band lies 0.19 eV lower. Among the states within 0.1 eV of the edge, that vertical distance falls to zero."], "on_the_method": {"known_error": "We have no test on crystals of molecules or on bands as narrow as its holes', whose masses depend strongly on the functional, and whose real carriers often hop as small polarons."}}, "run_times": {"this_property": ["r²SCAN+rVV10 single point with band energies, 6 runs (58 atoms, 16 k-points): from 7 s (bands at 1 k-point) to 63 s (bands at 320 k-points) on 16 vCPUs, summing to 2.9 min.", "BoltzTraP2, band interpolation and Boltzmann transport (58 atoms, 9 bands, 466 irreducible k-points): 4 s on 4 vCPUs (AMD EPYC).", "Together these used 47 vCPU-minutes."]}}